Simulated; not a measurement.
{"formula": "Sr2CaLa", "space_group": "P4mm", "property": "magnetic ground state among collinear orders", "method": {"name": "r²SCAN", "program": "dft", "known_error": "On metals with no moment on V to Ni or in an f shell in our tests, it told rightly whether a magnet has a net moment or is an antiferromagnet in 4 of 7, gave moments to 7 of 18 that have no magnetic order, and made weak magnets' moments several times too large. Its competing phases and elements may have used any of our builds. Put on one zero, their energies agreed within 0.13 meV per atom in nine of ten, but about one magnetic run in fifty ended in another state."}, "notes": ["The moments are spins alone, and a site's is that within a sphere whose radius is about 0.4 of its atom's shortest bond.", "A label such as Sr1 counts that element's sites, in the structure's order.", "r²SCAN can give a metal moments that are too large, or that the real one lacks, and can choose the wrong order."], "caution": "Some of these results are doubtful; see the notes after them.", "values": {"magnetic_order": "antiferromagnetic", "kind_of_order_is_decided_in_this_method": true, "net_moment_μB_per_formula_unit": 0.0, "site_moments_μB": {"Sr1": [0.07, -0.07], "Ca": [0.18, -0.18], "La": [0.66, -0.66]}, "list_of_orders": [{"order": "the ground state's order (spins opposed in all of the La–La pairs at 12.14 Å)", "energy_meV_per_magnetic_atom": -29}, {"order": "parallel spins (0.4 μB on La)", "energy_meV_per_magnetic_atom": 0}]}, "structure": {"cell": {"a": 3.994, "c": 12.139}, "sites": [["Sr", "1a", 0, 0, 0], ["Sr", "1b", 0.5, 0.5, 0.2769], ["Ca", "1a", 0, 0, 0.5312], ["La", "1b", 0.5, 0.5, 0.7425]], "relaxed_in": "r²SCAN", "starting_structure": "a calculated one from the Alexandria database"}, "ground_state": {"method": "r²SCAN", "program": "dft", "energy_above_hull_meV_per_atom": 80}, "notes_on_the_results": {"notes": ["By their coarse meshes of k-points, the list's energies can be several meV off.", "Spins are parallel out to 11.98 Å, and opposed in all of the La–La pairs at 12.14 Å and in none at 12.63 Å. The spins form alternating (001) layers, 12.1 Å apart.", "This is the lowest state found from 15 collinear starts. The list's distances and energies, per La, are from rougher runs with fewer k-points, on one structure close to the final one. With the two compared states relaxed and with the full k-points, this state lies 25 meV per La below parallel spins."]}}